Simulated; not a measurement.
{"formula": "Li2InAlTe4", "space_group": "I-4", "property": "orbital make-up of the electronic states", "method": {"name": "r²SCAN+rVV10, with Löwdin's projections of the states", "program": "our DFT code", "known_error": "In our tests on 61 crystals, our DFT code and VASP agreed within 0.05 eV on a centre and 1 point on a share nine times in ten, but another choice of orbitals often changes a share by 10 to 60% of itself, and typically moves a centre by 0.1 eV, or by 0.3 for an early metal's d and 0.7 for a metal's p."}, "notes": ["Our DFT code projects the states on free atoms' orbitals, made orthogonal by Löwdin's method, and our own script averages over energy, so counts and shares are approximate.", "A shell's centre is the mean energy of the middle 80% of its filled states, over all its element's atoms, and its marks are the means around their 10% and 90% points. Its count includes its share of the bonds, so a formally empty shell has one too.", "Energies are from the valence-band top, and states are counted down to −17 eV. A shell may have gaps between its marks, so its centre is a mean and needn't be a level. Weight in a distant band can pull a mark far out, and the centre too.", "The shares of the highest filled and the lowest empty state are means over any states that are degenerate with them. Those within 0.3 eV can differ, since a flatter band nearby can outweigh that state.", "The rest of the states lies in shells that aren't named, such as most elements' outer s, or in no orbital, as between the atoms. Most metals' empty p shells aren't projected on, so their neighbours' counts and shares take in part of that weight.", "These states are calculated without spin–orbit coupling, which would split In 5p and Te 5p.", "The remaining notes are on the crystal's structure and ground state.", "The gap in r²SCAN+rVV10 is typically 20 to 30% too narrow, by our tests.", "With spin–orbit coupling a gap in r²SCAN+rVV10 is usually too narrow, so it needn't be nearer the real one than the gap without."], "structure": {"cell": {"a": 6.399, "c": 12.169}, "sites": [["Li", "2a", 0, 0, 0], ["Li", "2c", 0, 0.5, 0.25], ["In", "2b", 0, 0, 0.5], ["Al", "2d", 0, 0.5, 0.75], ["Te", "8g", 0.2365, 0.2547, 0.8694]], "relaxed_in": "r²SCAN+rVV10", "starting_structure": "a calculated one, made by putting other elements into a structure from the Materials Project or the Crystallography Open Database and relaxing it with the learned potential PET-OMat"}, "values": {"filled_shells": {"In 5s": {"electrons_per_atom": 1.1, "centre_eV": -5.54, "lower_mark_eV": -10.7, "upper_mark_eV": -3.6}, "In 5p": {"electrons_per_atom": 1.7, "centre_eV": null, "lower_mark_eV": null, "upper_mark_eV": -1.1}, "Al 3p": {"electrons_per_atom": 1.8, "centre_eV": null, "lower_mark_eV": null, "upper_mark_eV": -1.5}, "Te 5s": {"electrons_per_atom": 1.7, "centre_eV": -10.33, "lower_mark_eV": -11.0, "upper_mark_eV": -7.9}, "Te 5p": {"electrons_per_atom": 4.6, "centre_eV": -1.63, "lower_mark_eV": -3.9, "upper_mark_eV": -0.4}}, "shares_within_0.3_eV_of_the_valence_band_top_percent": {"Te 5p": 95, "In 5p": 1, "Al 3p": 1, "the rest": 2}, "shares_within_0.3_eV_of_the_conduction_band_bottom_percent": {"Te 5p": 44, "In 5s": 37, "Al 3p": 5, "Te 5s": 4, "In 5p": 1, "the rest": 9}, "shares_of_the_highest_filled_state_percent": {"Te 5p": 96, "In 5p": 1, "the rest": 2}, "shares_of_the_lowest_empty_state_percent": {"Te 5p": 47, "In 5s": 39, "Al 3p": 2, "the rest": 11}}, "ground_state": {"method": "r²SCAN+rVV10", "program": "our DFT code", "energy_above_hull_meV_per_atom": 0, "magnetic_order": "none"}, "notes_on_the_results": {"notes": ["Part of In 5p lies far down, among the s bands, which pull its lower mark down to −10.3 eV, and can pull its centre too, which comes out at −3.81 eV, so neither is given as a value.", "Part of Al 3p lies far down, among the s bands, which pull its lower mark down to −10.3 eV, and can pull its centre too, which comes out at −4.34 eV, so neither is given as a value."]}, "run_times": {"this_property": ["Our DFT code, r²SCAN+rVV10 single point with density of states (8 atoms, 5×5×5 k-mesh, 10×10×10 k-mesh for the density of states): 30 s on 16 vCPUs (Intel Xeon)."]}}